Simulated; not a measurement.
{"property": "adsorption energy", "adsorbate": "Cl", "adsorbate_name": "chlorine atom", "adsorbate_formula": "Cl", "surface": "bare MgO(100)", "series": ["Adsorption of single atoms on bare MgO(100), changing the element", "Adsorption of Cl on bare oxides, changing the oxide"], "definition": "The energy of the slab with one adsorbate, less those of the relaxed clean slab and the free adsorbate, so that a negative one means binding. It has no zero-point, thermal or spin–orbit term.", "method": "Plane-wave PAW DFT, with a dipole correction and Gaussian smearing of 0.01 eV, extrapolated to none. r²SCAN+rVV10 relaxed the slabs at a cutoff of 570 eV with the Γ point. rev-vdW-DF2, RPBE-D3, HSE06-D3 and ωB97M-V are self-consistent single points on those structures, at 510 eV (570 for ωB97M-V). D3 is the dftd3 library's, with zero damping for RPBE and Becke–Johnson damping for HSE06. The free adsorbate is in a box, at Γ. The DFT code's cutoffs are the middle of a smooth edge, and its single points have its search for lower electronic states. Its runs with the adsorbate are spin-polarised, with the total moment held.", "slab": "The slab was cut from the bulk crystal, with 3 planes, of which the lowest is held. Its back is bare and relaxed. Its cell has 48 Mg and 48 O, and one adsorbate on one side, which is 0.71 per nm².", "search": "The learned potential PET-MAD with D3 proposed poses from 64 starts and 8 further moves. DFT took a few steps in 2 trials, and went on to relax 2. The search didn't look for reactions with the surface or for sites beneath it, which may lie lower. Starts were put in contact, so a barrier may lie between the gas and a structure here.", "known_errors": "Against 25 measured energies of small molecules on bare MgO, TiO₂ and ZnO, r²SCAN+rVV10 passed our check. It missed them by 0.12 eV on average (20% of their mean), always binding too strongly, and changes between like cases by 0.08 eV (23%). The other methods' errors in the energies were 9% in rev-vdW-DF2, 17% in RPBE-D3, 24% in HSE06-D3 and 19% in ωB97M-V. None of those adsorbates had Cl, so this case counts as unchecked. In 76 adsorptions of molecules on silicon and, less often, its oxide and nitride, mostly weak ones, the mean differences from our values corrected to CCSD(T) were 8% (0.05 eV) for r²SCAN+rVV10, 10% for rev-vdW-DF2, 12% for ωB97M-V, 15% for RPBE-D3 and 17% for HSE06-D3. In 70 random cases, two searches that were at least as thorough as this one differed by over 0.05 eV in five (by up to 1.2 eV, or about 50%), and in a sixth only one of them found a minimum with the molecule whole. So a lower structure is missed in a few per cent or more. In 25 cases, 1.3 to 2 times the area moved the energy by 0.02 eV on average (1%), and 0.19 at most. In 27 cases on nine crystalline faces, a slab half as thick again moved it by 0.01 eV on average (1%) and 0.08 at most, but on rutile TiO₂(110) the thickness moved it by up to 0.3 eV (12%).", "adsorption_energy_eV": {"r²SCAN+rVV10": -1.51, "rev-vdW-DF2": -1.47, "RPBE-D3": -1.41, "HSE06-D3": -1.41, "ωB97M-V": -1.12}, "the_same_from_half_of_Cl2_eV": {"r²SCAN+rVV10": -0.2, "rev-vdW-DF2": -0.05, "RPBE-D3": -0.11, "HSE06-D3": -0.09, "ωB97M-V": 0.13}, "in_r²SCAN+rVV10": {"geometry": {"about": "A bond here is a distance within 0.4 Å of the sum of two covalent radii, or 0.3 Å with H.", "binding": "It is bonded to 1 Mg of the surface.", "bonds_to_the_surface": {"adsorbate Cl to surface Mg (which had bonds to 5 O)": {"ang": [2.65], "bond_index_ICOBI": [0.1]}}, "height_of_its_lowest_Cl_over_the_outermost_Mg_and_O_ang": 2.23, "largest_move_in_the_slab_but_for_H_ang": {"Mg": 0.1}, "shortest_distance_to_its_periodic_images_ang": 11.87}, "parts_of_the_energy_eV": {"straining_the_slab": 0.24, "joining_the_two_in_those_shapes": -1.75}, "rVV10's_term_within_the_whole_eV": -0.11, "bader_charges_e": {"net_on_the_adsorbate's_atoms": -0.52, "at_its_closest_bonds_before_and_after": {"surface Mg (which had bonds to 5 O)": [1.74, 1.75]}}, "shift_of_the_vacuum_level_on_adsorption_eV": 0.52, "moments_muB": {"free_adsorbate": 1.0, "clean_slab": 0.0, "slab_with_the_adsorbate": 1.0, "of_which_on_the_adsorbate_by_hirshfeld": 0.45, "largest_on_an_atom_of_the_slab": {"O": 0.48}}, "vibrations": {"about": "Harmonic and unscaled. The slab is fixed but for atoms bonded to the adsorbate (unless 6.5 or more times as heavy as their partner), so some modes are partly the slab's. The zero-point change is with all of it fixed. The adsorbed list has only modes with over 12% of their kinetic energy on the adsorbate. Modes against the surface are rough, and those under 100 cm⁻¹ aren't listed.", "rougher_modes_mostly_of_the_slab's_atom_that_also_stretch_the_bond": [{"per_cm": 352, "largest_share_of_one_Mg–Cl_bond's_stretching": 0.33, "share_of_kinetic_energy_on_the_adsorbate": 0.01}, {"per_cm": 273, "largest_share_of_one_Mg–Cl_bond's_stretching": 0.39, "share_of_kinetic_energy_on_the_adsorbate": 0.03}], "change_of_zero_point_energy_on_adsorption_eV": 0.02}, "structure": {"about": "In Å, from the slab's nearest atom, with z along the outward normal.", "cell_ang": [[11.866, 0.0, 0.0], [0.0, 11.866, 0.0], [0.0, 0.0, 21.0]], "adsorbate": ["Cl -0.45 0.49 2.28"], "nearest_atoms_of_the_slab": ["O 0.00 0.00 0.00", "Mg -1.55 1.55 0.11", "Mg 1.47 1.55 0.06", "Mg -1.55 -1.47 0.06", "O -0.03 3.01 0.04", "O -3.00 0.03 0.04", "Mg 1.49 -1.49 0.04", "O 2.93 0.03 0.07", "O -0.03 -2.93 0.07", "O -3.01 3.01 0.07"]}}, "orbital_levels_from_the_vacuum_eV": {"about": "A thin slab's edges differ from a thick crystal's, and may be those of either face. An empty level within 1.2 eV of the vacuum is left out.", "r²SCAN+rVV10": {"clean_slab_over_the_whole_zone": {"highest_filled": -5.45, "lowest_empty": -1.36}, "free_adsorbate": {"highest_filled": -8.41, "lowest_empty": -7.13}, "with_the_adsorbate_on_the_mesh": {"highest_filled": -5.96, "lowest_empty": -4.7, "shares_of_those_on_the_adsorbate": [0.0, 0.45]}}, "HSE06": {"clean_slab_over_the_whole_zone": {"highest_filled": -6.1, "lowest_empty": -1.22}, "free_adsorbate": {"highest_filled": -9.18, "lowest_empty": -6.64}, "with_the_adsorbate_on_the_mesh": {"highest_filled": -6.62, "lowest_empty": -4.18, "shares_of_those_on_the_adsorbate": [0.0, 0.45]}}}, "runs_below": "They are those on the slab with its adsorbate, and any that ran out of memory. The references' had like inputs, and are left out with their warnings. The first steps were stopped after six on purpose, which the DFT code can call a failure.", "run_times": ["search for poses with the learned potential PET-MAD-S 1.6.0 and D3 (97 atoms): 387 s on 16 vCPUs (AMD EPYC).", "r²SCAN+rVV10 first steps from several poses in the DFT code (97 atoms): 270 s on 8 vCPUs (AMD EPYC).", "r²SCAN+rVV10 relaxation, 2 runs (97 atoms): 203 to 273 s each on 8 vCPUs (AMD EPYC).", "r²SCAN+rVV10 forces at displaced structures, for vibrations, in the DFT code, 2 runs (97 atoms): 361 to 402 s each on 8 vCPUs (AMD EPYC).", "r²SCAN+rVV10 single point (97 atoms): 284 s on 8 vCPUs (AMD EPYC).", "rev-vdW-DF2 and RPBE single points (97 atoms): 155 s on 8 vCPUs (AMD EPYC).", "HSE06 single point (97 atoms): 22 s on one H200.", "ωB97M-V single point (97 atoms): 46 s on one H200."]}